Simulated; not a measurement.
{"formula": "RbAuGeS3", "space_group": "C2/m", "property": "band gap", "method": {"name": "HSE06, without phonons or spin–orbit coupling, but for the values that name the coupling", "program": "dft", "known_error": "In our tests on 150 semiconductors to which it gave 1 to 4 eV, HSE06 missed the measured gap by 0.3 eV on average, and was up to about 1 eV too narrow in ionic ones."}, "notes": ["The change that spin–orbit coupling makes to the gap is from HSE06 made self-consistent with it.", "In our tests on 16 gaps under 4 eV, HSE06 with the coupling was 0.2 eV narrower than measured on average, and it can be 1 eV narrower in an ionic crystal.", "Coordinates of k are in the reciprocal axes of the conventional cell."], "values": {"band_gap_eV": 2.47, "gap_type": "indirect", "valence_top_at": "Γ", "conduction_bottom_at": "zone-boundary point k = (0, 0, 0.5)", "least_direct_gap_eV": 2.68, "least_direct_gap_at": "Γ", "band_gap_with_spin_orbit_eV": 2.41, "least_direct_gap_with_spin_orbit_eV": 2.65}, "structure": {"cell": {"a": 12.872, "b": 7.139, "c": 7.715, "beta": 111.9}, "sites": [["Rb", "4i", 0.1542, 0, 0.7361], ["Au", "4g", 0, 0.2306, 0], ["Ge", "4i", 0.429, 0, 0.6163], ["S", "4i", 0.3832, 0, 0.3019], ["S", "8j", 0.127, 0.2353, 0.3029]], "relaxed_in": "r²SCAN+rVV10", "starting_structure": "a calculated one from the Alexandria database"}, "ground_state": {"method": "r²SCAN+rVV10", "program": "dft", "energy_above_hull_meV_per_atom": 7, "band_gap_eV": 1.81, "band_gap_with_spin_orbit_eV": 1.75, "magnetic_order": "none"}, "run_times": {"this_property": ["HSE06 single point with band energies, 2 runs (12 atoms): 8 s (16 k-points, bands at 1 k-point) and 20 s (30 k-points, bands at 4 k-points) on 16 vCPUs.", "HSE06+SOC single point with band energies (12 atoms, 16 k-points, bands at 1 k-point): 2.9 min on 16 vCPUs (Intel Xeon).", "Together these used 54 vCPU-minutes."]}}